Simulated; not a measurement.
{"formula": "C12H15NO5", "space_group": "P2_1", "property": "Bader charges", "method": {"name": "r²SCAN+rVV10, with Bader's analysis of the density", "program": "our DFT code", "known_error": "In our tests on over 100 crystals, our DFT code's and VASP's mean charges of an element differed by 0.01 e in the median, and by about 0.3 e at most, in perchlorates, where our DFT code's match a calculation with all the electrons."}, "notes": ["Sites are numbered by element in the order of the structure's list, and are given only where an element's atoms differ by 0.05 e or more.", "A Bader charge is not an oxidation state: in a salt it's usually smaller, and in an alloy it also counts how the atoms share the space.", "Our own script averages the atoms' charges, and gives any maximum of the density on a bond between two like atoms of a non-metal or metalloid to those atoms.", "The remaining notes are on the crystal's structure and ground state.", "In a crystal of molecules, the gap in r²SCAN+rVV10 was typically 35 to 45% narrower than by G₀W₀ in our tests."], "structure": {"cell": {"a": 7.05, "b": 6.796, "c": 11.498, "beta": 98.88}, "sites": [["C", "2a", 0.0809, 0.0004, 0.1474], ["C", "2a", 0.1057, 0, 0.9551], ["C", "2a", 0.1088, 0.0043, 0.2784], ["C", "2a", 0.0887, 0.491, 0.033], ["C", "2a", 0.2115, 0.0066, 0.0678], ["C", "2a", 0.1857, 0.1717, 0.5941], ["C", "2a", 0.2187, 0.4257, 0.7294], ["C", "2a", 0.2532, 0.9611, 0.5994], ["C", "2a", 0.2476, 0.493, 0.1247], ["C", "2a", 0.2703, 0.4714, 0.8597], ["C", "2a", 0.3277, 0.3188, 0.5528], ["C", "2a", 0.3842, 0.4504, 0.6608], ["H", "2a", 0.0464, 0.1823, 0.5374], ["H", "2a", 0.1595, 0.009, 0.8723], ["H", "2a", 0.1651, 0.8617, 0.3136], ["H", "2a", 0.1552, 0.8701, 0.6413], ["H", "2a", 0.2106, 0.1194, 0.3128], ["H", "2a", 0.2044, 0.4923, 0.2134], ["H", "2a", 0.2509, 0.9052, 0.5101], ["H", "2a", 0.3647, 0.0198, 0.0898], ["H", "2a", 0.3435, 0.4505, 0.4069], ["H", "2a", 0.3487, 0.611, 0.8702], ["H", "2a", 0.3612, 0.3551, 0.9035], ["H", "2a", 0.4106, 0.6029, 0.639], ["H", "2a", 0.4569, 0.9717, 0.7429], ["H", "2a", 0.4537, 0.2403, 0.5316], ["H", "2a", 0.4882, 0.8905, 0.2845], ["O", "2a", 0.0645, 0.5489, 0.6784], ["O", "2a", 0.1668, 0.2266, 0.7136], ["O", "2a", 0.2394, 0.4226, 0.4517], ["O", "2a", 0.4201, 0.4962, 0.1139], ["O", "2a", 0.4458, 0.9413, 0.6582], ["N", "2a", 0.0982, 0.4886, 0.9136]], "relaxed_in": "r²SCAN+rVV10", "starting_structure": "a measured one from the Crystallography Open Database"}, "values": {"mean_charges_e": {"C": 0.42, "H": 0.14, "O": -1.16, "N": -1.33}, "charges_of_unlike_sites_e": {"C1": 0.43, "C2": -0.04, "C3": 0.52, "C4": 0.37, "C5": -0.02, "C6": 0.44, "C7": 1.02, "C8": 0.5, "C9": 0.96, "C10": 0.37, "C11": 0.55, "C12": -0.01, "H1": 0.08, "H2": 0.12, "H3": 0.04, "H4": 0.08, "H5": 0.08, "H6": 0.05, "H7": 0.02, "H8": 0.07, "H9": 0.62, "H10": 0.06, "H11": 0.09, "H12": 0.08, "H13": 0.63, "H14": 0.02, "H15": 0.01, "O1": -1.1, "O2": -1.12, "O3": -1.18, "O4": -1.21, "O5": -1.21}, "mean_basin_volumes_Å3": {"C": 8.0, "H": 5.8, "O": 15.5, "N": 10.8}}, "ground_state": {"method": "r²SCAN+rVV10", "program": "our DFT code", "energy_above_hull_meV_per_atom": 228, "magnetic_order": "none"}, "notes_on_the_results": {"notes": ["The remaining notes are on the crystal's structure and ground state.", "Its volume ends 6% smaller than in the measured structure from which it began. The calculation leaves out thermal and zero-point expansion."]}, "run_times": {"this_property": ["Our DFT code, r²SCAN+rVV10 single point with Bader charges (66 atoms, 90 k-points): 39 s on 16 vCPUs (AMD EPYC)."]}}